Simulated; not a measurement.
{"formula": "K2TiO3", "space_group": "Cmcm", "property": "band gap", "method": {"name": "HSE06, without phonons or spin–orbit coupling, but for the values that name the coupling", "program": "dft"}, "notes": ["Coordinates of k are in the reciprocal axes of the conventional cell."], "structure": {"cell": {"a": 10.029, "b": 6.955, "c": 5.446}, "sites": [["K", "8g", 0.1624, 0.1482, 0.25], ["Ti", "4c", 0, 0.5852, 0.25], ["O", "4c", 0, 0.8379, 0.25], ["O", "8e", 0.3737, 0, 0]], "relaxed_in": "r²SCAN", "starting_structure": "a calculated one from the Materials Project"}, "values": {"band_gap_eV": 5.19, "gap_type": "direct", "valence_top_at": "zone-boundary point k = (1, 0, 0)", "conduction_bottom_at": "zone-boundary point k = (1, 0, 0)", "least_direct_gap_eV": 5.19, "band_gap_with_spin_orbit_eV": 5.19}, "ground_state": {"method": "r²SCAN", "program": "dft", "energy_above_hull_meV_per_atom": 0, "band_gap_eV": 3.98, "magnetic_order": "none"}, "notes_on_the_results": {"notes": ["Spin–orbit coupling doesn't change the gap in r²SCAN on this structure, and so is taken not to change HSE06's."], "on_the_method": {"known_error": "In our tests on 35 oxides of early transition metals to which it gave over 4 eV, HSE06's gap was always wider than the measured one, mostly an edge of absorption, by 1.0 eV on average."}}, "run_times": {"this_property": ["HSE06 single point with band energies (12 atoms, 36 k-points, bands at 5 k-points): 17 s on 16 vCPUs (AMD EPYC).", "r²SCAN+SOC single point with band energies (12 atoms, 75 k-points, with a search for the band edges over many further k-points): 12 s on 16 vCPUs (AMD EPYC).", "Together these used 7.7 vCPU-minutes.", "Of these, the runs added for a study of the band edges with spin–orbit coupling (methods run: r²SCAN+SOC) used 3.2 vCPU-minutes.", "A calculation may also rest on runs that weren't added for it."]}}